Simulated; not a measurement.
{"material": "amorphous HfO₂ on GaN", "family": "amorphous insulators on GaN and silicon carbide", "design": {"channel": "GaN", "host": "Hf", "guest": null, "share": 0.5, "nitrogen": 0}, "what": "one cell of amorphous HfO₂", "formula": "Hf33O66", "method": "Quenched from the melt with the learned potential PET-MAD, which also gave the vibrations, and relaxed with its cell in r²SCAN (our DFT code). The gap with vibrations is from one snapshot, so its difference from the gap at rest is noisy. A gap is at Γ. It passes over one filled level for every 20 anions, and up to as many empty ones that are spread over fewer than ten atoms. The optical permittivity is from r²SCAN in VASP.", "check_against_measurements": {"summary": "Barriers for holes were compared with 18 photoemission values from three groups, mostly of simple oxides on GaN. A change of insulator within one group's values was 0.63 eV off, against 1.03 eV for predicting no change, but among the metal oxides alone it was hardly better than predicting no change. Barriers for electrons failed the same check (1.6 eV off, no better than no change), and oxynitrides, the interface's own dipole and the other properties are unchecked.", "properties": {"barrier for holes": {"bar": "missed, with an error in a change of 0.63 eV, where 0.5 was allowed and predicting no change gives 1.03", "least_change_taken_as_resolved": "0.65 eV"}}, "failed": {"barrier for electrons": "an error in a change of 1.63 eV, against a bar of 0.50 and 1.60 for predicting no change"}}, "caveats": ["The hybrid's gaps of these glasses can miss those of real films by about 2 eV either way. Silica's is 9.9 eV against a measured 8.9 (Afanas'ev and Stesmans, 2000), and MgO's barriers on GaN are 2.3 eV for holes and 0.1 for electrons, against a measured 1.2 and 2.8 (Supardan and colleagues, 2019)."], "caution": "Some of these results are doubtful; see the notes after them.", "quench_ps": 13.8, "partly_crystallised": false, "density_g_cm3": 9.237, "optical_permittivity_zz": 4.291, "gap_ev": {"r2scan": 4.624, "hse06": 5.731, "dielectric_dependent_pbe0": 6.332, "dielectric_dependent_pbe0_with_vibrations": 6.278}, "cations": {"Hf": {"anions_around": 6.545, "median_bond_angstrom": 2.107}}, "largest_force_left_ev_angstrom": 0.041, "structure_from_learned_potential": {"lattice_angstrom": [[10.767, 0.0, 0.0], [0.0, 10.767, 0.0], [0.0, 0.0, 10.767]], "sites_fractional": [["O", 0.2298, 0.2889, 0.0186], ["Hf", 0.4966, 0.0688, 0.2949], ["Hf", 0.7446, 0.794, 0.3754], ["Hf", 0.7711, 0.2426, 0.3084], ["O", 0.7513, 0.4045, 0.4016], ["O", 0.0651, 0.6231, 0.4056], ["O", 0.9885, 0.4082, 0.4823], ["Hf", 0.3946, 0.4166, 0.2933], ["Hf", 0.524, 0.8407, 0.6182], ["Hf", 0.365, 0.647, 0.0121], ["O", 0.9948, 0.283, 0.0253], ["O", 0.6727, 0.9115, 0.4975], ["Hf", 0.2569, 0.4259, 0.7992], ["Hf", 0.1681, 0.6785, 0.2515], ["O", 0.9082, 0.8508, 0.4445], ["O", 0.7636, 0.2991, 0.9102], ["O", 0.2355, 0.7912, 0.397], ["O", 0.7761, 0.5879, 0.1918], ["Hf", 0.976, 0.8638, 0.6098], ["O", 0.3343, 0.0825, 0.9527], ["Hf", 0.9674, 0.9853, 0.1424], ["Hf", 0.4257, 0.7583, 0.3507], ["O", 0.1069, 0.4611, 0.9097], ["O", 0.8888, 0.7609, 0.7491], ["O", 0.6873, 0.315, 0.1483], ["O", 0.5842, 0.0198, 0.6899], ["O", 0.864, 0.4668, 0.7198], ["O", 0.5443, 0.5381, 0.2801], ["O", 0.8362, 0.1141, 0.1872], ["Hf", 0.7502, 0.6194, 0.7857], ["O", 0.4506, 0.8314, 0.8011], ["O", 0.1193, 0.741, 0.6618], ["Hf", 0.9119, 0.5166, 0.3497], ["O", 0.6301, 0.1483, 0.4024], ["O", 0.643, 0.5058, 0.9072], ["O", 0.2012, 0.357, 0.2812], ["O", 0.6765, 0.9798, 0.9311], ["Hf", 0.6142, 0.5122, 0.476], ["O", 0.0654, 0.2151, 0.5715], ["O", 0.9754, 0.2492, 0.7811], ["O", 0.5444, 0.6725, 0.0624], ["O", 0.1084, 0.8573, 0.2059], ["Hf", 0.6145, 0.3534, 0.7973], ["O", 0.4741, 0.3917, 0.453], ["O", 0.9551, 0.3436, 0.2599], ["O", 0.9661, 0.8447, 0.9982], ["Hf", 0.0814, 0.251, 0.389], ["O", 0.1216, 0.0458, 0.0549], ["O", 0.1188, 0.9976, 0.7846], ["Hf", 0.8885, 0.6915, 0.0753], ["O", 0.2508, 0.1444, 0.4464], ["O", 0.4348, 0.2348, 0.219], ["Hf", 0.9278, 0.3973, 0.8876], ["O", 0.352, 0.7429, 0.6066], ["O", 0.4288, 0.9317, 0.4297], ["O", 0.6512, 0.7443, 0.7014], ["O", 0.225, 0.4764, 0.6277], ["O", 0.2391, 0.5523, 0.1193], ["O", 0.4298, 0.3471, 0.8398], ["Hf", 0.8416, 0.9062, 0.8646], ["O", 0.324, 0.0124, 0.2292], ["O", 0.1267, 0.96, 0.5449], ["O", 0.0562, 0.0823, 0.3005], ["O", 0.8763, 0.5682, 0.9425], ["O", 0.3328, 0.7623, 0.1762], ["Hf", 0.7321, 0.154, 0.0258], ["Hf", 0.6221, 0.8507, 0.0803], ["Hf", 0.7191, 0.0792, 0.5724], ["Hf", 0.4109, 0.2569, 0.024], ["O", 0.8593, 0.1792, 0.4687], ["Hf", 0.9028, 0.3062, 0.6158], ["O", 0.244, 0.792, 0.9424], ["O", 0.458, 0.9035, 0.0207], ["Hf", 0.2107, 0.6323, 0.5369], ["O", 0.8172, 0.8432, 0.1922], ["Hf", 0.4857, 0.0093, 0.8555], ["O", 0.8974, 0.065, 0.9626], ["Hf", 0.207, 0.1092, 0.6339], ["O", 0.786, 0.627, 0.4425], ["O", 0.5812, 0.8305, 0.2643], ["Hf", 0.2723, 0.9319, 0.0694], ["O", 0.629, 0.4917, 0.6637], ["O", 0.3479, 0.0004, 0.6991], ["O", 0.0143, 0.5795, 0.1762], ["O", 0.2183, 0.2335, 0.7738], ["O", 0.7438, 0.7584, 0.9552], ["O", 0.5617, 0.1842, 0.9287], ["Hf", 0.6288, 0.5022, 0.1087], ["O", 0.5555, 0.6981, 0.4727], ["O", 0.4467, 0.4362, 0.0863], ["O", 0.3131, 0.5849, 0.3663], ["Hf", 0.2602, 0.8368, 0.7567], ["Hf", 0.1109, 0.4015, 0.1153], ["Hf", 0.1985, 0.9755, 0.3679], ["O", 0.8564, 0.9951, 0.6848], ["O", 0.7169, 0.2475, 0.664], ["O", 0.3383, 0.5836, 0.847], ["O", 0.6079, 0.0474, 0.1518], ["Hf", 0.1008, 0.1578, 0.9051]]}, "structure_after_r2scan": {"lattice_angstrom": [[11.012, -0.119, 0.025], [-0.119, 10.647, 0.196], [0.025, 0.196, 10.656]], "sites_fractional": [["O", 0.243, 0.3117, 0.0155], ["Hf", 0.5032, 0.0624, 0.2957], ["Hf", 0.7508, 0.7982, 0.381], ["Hf", 0.778, 0.2441, 0.303], ["O", 0.7597, 0.3993, 0.4106], ["O", 0.068, 0.6244, 0.4037], ["O", 0.9954, 0.4076, 0.479], ["Hf", 0.396, 0.4084, 0.3052], ["Hf", 0.5338, 0.8347, 0.6124], ["Hf", 0.3726, 0.6446, 0.0226], ["O", 0.9986, 0.284, 0.0203], ["O", 0.6735, 0.9181, 0.4915], ["Hf", 0.2568, 0.4225, 0.8089], ["Hf", 0.1715, 0.6799, 0.2493], ["O", 0.9064, 0.8531, 0.461], ["O", 0.7647, 0.3048, 0.9078], ["O", 0.2408, 0.7905, 0.396], ["O", 0.7783, 0.5791, 0.1921], ["Hf", 0.9821, 0.8732, 0.6243], ["O", 0.3478, 0.0895, 0.968], ["Hf", 0.9671, 0.9863, 0.1431], ["Hf", 0.4274, 0.7571, 0.3561], ["O", 0.1044, 0.471, 0.9051], ["O", 0.8986, 0.7615, 0.7602], ["O", 0.6847, 0.3129, 0.1456], ["O", 0.5617, 0.0259, 0.6752], ["O", 0.8651, 0.4749, 0.7127], ["O", 0.5496, 0.523, 0.2841], ["O", 0.8321, 0.1103, 0.1857], ["Hf", 0.7541, 0.6201, 0.7823], ["O", 0.4662, 0.8245, 0.7935], ["O", 0.1298, 0.7373, 0.6633], ["Hf", 0.9149, 0.5194, 0.3474], ["O", 0.6323, 0.1516, 0.3946], ["O", 0.6412, 0.5073, 0.907], ["O", 0.2005, 0.356, 0.2808], ["O", 0.6738, 0.984, 0.9232], ["Hf", 0.6204, 0.5059, 0.473], ["O", 0.0579, 0.2067, 0.5733], ["O", 0.9625, 0.2574, 0.7757], ["O", 0.5489, 0.6728, 0.0695], ["O", 0.1163, 0.8622, 0.2062], ["Hf", 0.6151, 0.3547, 0.7974], ["O", 0.4743, 0.3857, 0.4664], ["O", 0.9531, 0.3428, 0.2588], ["O", 0.9648, 0.849, 0.001], ["Hf", 0.0781, 0.2491, 0.3901], ["O", 0.1217, 0.0453, 0.0445], ["O", 0.0638, 0.0096, 0.7665], ["Hf", 0.8876, 0.6911, 0.0746], ["O", 0.2443, 0.1457, 0.4478], ["O", 0.4361, 0.2343, 0.2239], ["Hf", 0.9303, 0.4053, 0.8832], ["O", 0.3649, 0.7255, 0.5968], ["O", 0.4394, 0.9273, 0.438], ["O", 0.6707, 0.7555, 0.6961], ["O", 0.2251, 0.4722, 0.6345], ["O", 0.2347, 0.5569, 0.1161], ["O", 0.4295, 0.3567, 0.8393], ["Hf", 0.8379, 0.9102, 0.8629], ["O", 0.3303, 0.0066, 0.2338], ["O", 0.1319, 0.9534, 0.5413], ["O", 0.0549, 0.082, 0.2965], ["O", 0.8699, 0.5676, 0.9434], ["O", 0.3396, 0.7596, 0.179], ["Hf", 0.7278, 0.1542, 0.0218], ["Hf", 0.6178, 0.8533, 0.0768], ["Hf", 0.711, 0.0839, 0.571], ["Hf", 0.4138, 0.2609, 0.0255], ["O", 0.8574, 0.1766, 0.468], ["Hf", 0.8967, 0.3096, 0.6092], ["O", 0.2472, 0.7916, 0.9527], ["O", 0.4563, 0.895, 0.0129], ["Hf", 0.2088, 0.6286, 0.5346], ["O", 0.8267, 0.8405, 0.2005], ["Hf", 0.4767, 0.0096, 0.8498], ["O", 0.8918, 0.0679, 0.9629], ["Hf", 0.1972, 0.1029, 0.6366], ["O", 0.7917, 0.6253, 0.4391], ["O", 0.5811, 0.8381, 0.2645], ["Hf", 0.2732, 0.9362, 0.0699], ["O", 0.634, 0.4993, 0.6632], ["O", 0.3142, 0.9831, 0.738], ["O", 0.0155, 0.5846, 0.1748], ["O", 0.2058, 0.229, 0.7795], ["O", 0.7442, 0.762, 0.9603], ["O", 0.5614, 0.1895, 0.9198], ["Hf", 0.6309, 0.5009, 0.1089], ["O", 0.5671, 0.6943, 0.4678], ["O", 0.4452, 0.4477, 0.0871], ["O", 0.3149, 0.5802, 0.3666], ["Hf", 0.2832, 0.7868, 0.7654], ["Hf", 0.1154, 0.402, 0.1103], ["Hf", 0.1952, 0.9759, 0.3647], ["O", 0.8374, 0.9927, 0.6817], ["O", 0.7131, 0.2526, 0.6613], ["O", 0.3292, 0.6007, 0.8456], ["O", 0.6019, 0.0498, 0.1422], ["Hf", 0.0716, 0.1502, 0.8925]]}, "notes_on_the_results": {"known_limit": "Against 12 measured cases on GaN and SiC, ten of this method's conduction edges were within about 0.8 eV, as often high as low. MgO's was about 3 eV too low, and that of an oxide of Al and Ti 1.5 eV too high. So a change in the barrier for electrons between insulators was no better than predicting none. "}, "run_times": ["r²SCAN and HSE06 on the channel's crystal in our DFT code (4 atoms): 11 s on 16 vCPUs (Intel Xeon).", "melt, quench and vibrations of the glass with PET-MAD, 6 runs (99 atoms): 858 to 1,550 s each on 4 vCPUs (AMD EPYC, Intel Xeon).", "r²SCAN relaxation of the glass in our DFT code, 6 runs (99 atoms): 121 to 575 s each on 16 vCPUs (AMD EPYC, Intel Xeon).", "levels of the glass in our DFT code, once with HSE06 and twice with dielectric-dependent PBE0, 6 runs (99 atoms): 457 to 883 s each on 16 vCPUs (AMD EPYC, Intel Xeon).", "melt and quench of the insulator on the channel with PET-MAD, 10 runs (282 atoms): 801 to 1,648 s each on 16 vCPUs (AMD EPYC, Intel Xeon).", "r²SCAN relaxation of the stack in our DFT code, 10 runs (372 atoms): 366 to 898 s each on 16 vCPUs (AMD EPYC, Intel Xeon)."]}